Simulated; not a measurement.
{"formula": "Ni3ZnN", "space_group": "Pm-3m", "property": "optical response and colour of a metal", "method": {"name": "r²SCAN", "program": "dft", "known_error": "In our tests on 21 metals, its reflectance near 633 nm missed the measured one by 4 percentage points in the median, but by 19 to 28 in copper, TiN and AuAl₂, and in an earlier test by 38 in VN."}, "notes": ["The spectrum is that of independent particles, without local fields or spin–orbit coupling. The free electrons' damping isn't calculated, but taken as 0.1 eV. The transitions between bands are smeared by 0.1 eV, and their lifetimes, which would smooth peaks and dips, are left out.", "A reflectance is a flat surface's at normal incidence, and the colour is that of its mirror reflection in daylight. They and ε are means over polarisations. The film is free-standing and has that mean ε, and the sunlight is AM1.5G. The sphere is far smaller than the wavelength, and a value for a range is a mean over photon energy. The dip is the lowest clear local minimum from 390 to 750 nm, and its place is only rough.", "The lowest plasmon is taken as the first energy at which ε₁ rises through zero with an ε₂ under 2, or under 5 if that zero is sharp. The strongest peak of energy loss can lie far higher. Over 8 eV ε₁ often grazes zero, so the plasmon can be many eV wide, and another zero could have counted. Its energy hasn't been tested against measurement."], "structure": {"cell": {"a": 3.725}, "sites": [["Ni", "3c", 0, 0.5, 0.5], ["Zn", "1a", 0, 0, 0], ["N", "1b", 0.5, 0.5, 0.5]], "relaxed_in": "r²SCAN", "starting_structure": "a calculated one from the Materials Project"}, "values": {"unscreened_plasma_energy_of_free_electrons_eV": 3.73, "lowest_plasmon_eV": 13.65, "interband_onset_eV": null, "reflectance_percent": {"450 nm": 32, "550 nm": 39, "633 nm": 45, "650 nm": 45}, "permittivity_at_633_nm": {"ε1": 1.3, "ε2": 13}, "dip_in_reflectance": {"wavelength_nm": 490, "reflectance_percent": 27}, "interband_ε2": {"0.5 eV": 66, "0.75 eV": 16, "1 eV": 12, "1.25 eV": 11, "1.5 eV": 15, "2 eV": 12, "3 eV": 11, "5 eV": 12}, "colour_CIELAB": {"L*": 68, "a*": 6, "b*": 9, "C*": 11}, "sunlight_absorbed_by_an_opaque_piece_percent": 52, "daylight_through_a_10_nm_film_percent": 42, "absorption_of_a_small_sphere_in_water_um2_per_um3": {"400 to 700 nm": 16, "700 to 1350 nm": 9.5}, "mean_interband_ε2_from_800_to_2500_nm": 18}, "ground_state": {"method": "r²SCAN", "program": "dft", "energy_above_hull_meV_per_atom": 0, "magnetic_order": "none"}, "notes_on_the_results": {"notes": ["The mean ε₁ first rises through zero at 1.28 eV, but with an ε₂ of 12 that is too damped to count as a plasmon. The lowest zero that is sharp, or has little loss, is the plasmon at 13.65 eV.", "Up to 8 eV, the mean ε₂ of the transitions between bands has local peaks of 15 at 1.6 eV, 12 at 3.2 eV and 12 at 5.0 eV. It is already over 1 at 0.3 eV, the lowest energy that is looked at, so no onset is given. A clear window, in which it stays under 1 just above the plasmon, is looked for only where the plasmon lies under 5 eV.", "Between 0.5 and 5 eV, a small sphere of it in water absorbs with its most prominent peak at 2.38 eV, where its cross-section for each volume is 23 μm² per μm³ and ε is 1.7 + 7.7i. By 5 eV that cross-section has risen further, to 40. The sphere's plasmon needs ε₁ near −3.5 and a small ε₂."]}, "run_times": {"this_property": ["r²SCAN single point with independent-particle optics (5 atoms, 1,024 k-points, 34 empty bands): 3.0 min on 4 vCPUs (AMD EPYC)."]}}